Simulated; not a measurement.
{"formula": "MgHgCd2S4", "space_group": "I-42m", "property": "point defect", "of": {"defect": "Li on Cd's site"}, "method": {"name": "r²SCAN+rVV10 supercell at one k-point, searched from several starting structures in PBEsol, corrected for its size, and set against HSE06's band edges", "program": "VASP 6.6.1, with our DFT code for the band edges and the permittivity, and pydefect 0.10.1 for the correction", "known_error": "Twenty-four acceptors' levels were 0.26 eV from measured ones on average, and mostly too deep; formation energies were 0.5 eV off for Schottky and Frenkel pairs, nearly all in halides, and a like calculation of neutral oxygen vacancies was 0.8 eV off."}, "notes": ["Charges from +1 to −1 were calculated, in a supercell of 48 atoms whose images lie 10.9 Å apart. There, at one mean-value k-point, away from Γ, VASP relaxed eight defect structures with PBEsol, and then, with r²SCAN+rVV10, the best at each charge that the defect held. A relaxation stops, often at its first step in the second functional, once it is predicted to gain under 4 meV more in the first or 8 meV in the second, and that gain is counted. One that runs out of steps may have up to 50 meV left. The size correction (after Kumagai and Oba) uses a static permittivity of 9.7 to 10.7 by axis.", "This Li has no valence electron left to give once the defect's charge is −1, so at +1 the further holes are on the host's atoms, some of which may have formed a new bond. Only the nearest neighbours are listed, so longer bonds may be left out.", "The remaining notes are on the crystal's structure and ground state.", "The gap in r²SCAN+rVV10 is typically 20 to 30% too narrow, by our tests."], "caution": "Some of these results are doubtful; see the notes after them.", "values": {"host_band_gap_eV": 2.21, "stable_charges": [1, -1], "further_charges_may_be_stable": true, "transition_levels": [{"charges": "+1/-1", "above_valence_band_eV": 0.35, "below_conduction_band_eV": 1.86}], "formation_energy_with_fermi_level_at_valence_band_top_eV": {"+1": 0.84, "-1": 1.54}, "formation_energy_with_fermi_level_in_mid_gap_eV": 0.44, "growth_for_these_energies": {"favours_the_defect": "most", "chemical_potentials_from_elements_at_0_K_eV": {"Li": -2.26, "Cd": -1.56}, "in_equilibrium_with": ["the phases into which the crystal would decompose, in its place", "solid HgS from the Materials Project", "solid Li₂S from the Materials Project", "solid MgS₂ (structure by analogy)"]}}, "structure": {"cell": {"a": 5.8, "c": 11.644}, "sites": [["Mg", "2a", 0, 0, 0], ["Hg", "2b", 0, 0, 0.5], ["Cd", "4d", 0, 0.5, 0.25], ["S", "8i", 0.2409, 0.2409, 0.1227]], "relaxed_in": "r²SCAN+rVV10", "starting_structure": "a calculated one from the Alexandria database"}, "ground_state": {"method": "r²SCAN+rVV10", "program": "our DFT code", "energy_above_hull_meV_per_atom": 29, "magnetic_order": "none"}, "notes_on_the_results": {"notes": ["Aligned by the mean electrostatic potential, HSE06's valence-band top lies 0.38 eV below r²SCAN+rVV10's, and its conduction-band bottom 0.25 eV above r²SCAN+rVV10's, whose gap is 1.59 eV with the supercell's settings. These values leave out spin–orbit coupling, which hardly changes the ground state's gap. Unless it is said below, a deep level stays put while those edges move, so its depth changes by that edge's shift.", "The level (+1/−1) takes more than one electron at once, but there the charge 0 lies 0.07 eV higher with its hole self-trapped (and its self-interaction taken out), so near that a negative U isn't shown.", "At a charge of −1, it has 4 S at 2.43 Å, where Cd had 4 S at 2.53 Å. At a charge of +1, it has 4 S at 2.31 to 2.43 Å, where Cd had 4 S at 2.53 Å, and lies 0.5 Å off the site, and 2 S atoms have moved 1.0 Å off their sites.", "These energies put the crystal 29 meV per atom above its competing phases of other formulas, which is within the functional's error, so it is taken as level with them, which narrows the chemical potentials' range or fixes them.", "The following capture's numbers are only for information, and aren't settled, since one of its two states is never stable. At a charge of 0 the defect can capture an electron from the conduction-band bottom, which frees 1.93 eV. The atoms then move, by 5.2 amu^½ Å in mass-weighted distance, and give 0.58 eV to phonons, so the emission peaks at 1.35 eV. Of that relaxation, 0.14 eV is the correction for the cell's size, mostly for the ions' polarisation beyond it. The motion and its forces are only those within the cell. By the forces that set off that motion, the phonons' mean energy is 25 meV, and so the Huang–Rhys factor is 23. That makes the band 0.28 eV wide at half its height in the cold, and 0.42 eV at 300 K. The two states' parabolas cross 0.78 eV up, which is the classical barrier to capture without light. Any error in HSE06's gap passes into these energies. This capture is at the level (0/−1), 0.28 eV above the valence-band top and 1.93 eV below the conduction-band bottom. That isn't among the levels above, since the state at a charge of 0 misses being stable by 0.07 eV where it comes nearest. In that state the hole traps itself. 61% of its orbital is on one S, with 7% on another S nearby. The first S's bond to Mg, of 2.41 Å, lengthens by 0.07 Å, its bond to Li, of 2.43 Å, lengthens by 0.48 Å, its bond to Cd, of 2.50 Å, lengthens by 0.08 Å, and its bond to Hg, of 2.51 Å, lengthens by 0.12 Å. The S moves 0.33 Å relative to those neighbours.", "With the Fermi level at the valence-band top, the formation energy is 1.26 eV at a charge of 0. By these runs that charge is never stable.", "With the Fermi level less than 0.67 eV below the conduction-band bottom its energy is below zero, so it would form until it had pushed the Fermi level back."]}, "run_times": {"this_property": ["Our DFT code, r²SCAN single point, 2 runs (8 atoms): 6 s (75 k-points) and 14 s (200 k-points) on 4 vCPUs (Intel Xeon 6975P-C).", "Our DFT code, r²SCAN single point with band energies, 3 runs (8 atoms): from 8 s (75 k-points, bands at 3 k-points) to 12 s (75 k-points, bands at 49 k-points) on 4 vCPUs, summing to 30 s.", "Our DFT code, HSE06 single point (8 atoms, 75 k-points): 26 s on 16 vCPUs (AMD EPYC).", "Our DFT code, r²SCAN DFPT Γ-point phonons, permittivity and Born charges with their ground state (8 atoms, 75 k-points, further k-points of its own for the field's response): 33 s on 16 vCPUs (AMD EPYC).", "pydefect, finite-size charge corrections, 11 runs: 2 to 3 s each on 4 vCPUs, summing to 25 s.", "Its runs, timed or not, include those on the perfect crystal, and any on an element, but not those behind its hull of competing phases."]}}